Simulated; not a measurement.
{"formula": "Cs4SrGe3Se9", "space_group": "R3", "property": "relaxed structure and formation energy", "method": {"name": "r²SCAN+rVV10", "program": "dft"}, "notes": ["A learned potential took the relaxation's first steps, and DFT finished it. No distortion of lower symmetry was looked for, except any that an order of spins or orbitals brings, so the crystal may be unstable against one.", "The hull is built from a list of measured and predicted phases of these elements, in the same method. Most of those were relaxed by a learned potential and then loosely by DFT, which in a few left the potential's cell as it was.", "A label such as Cs1 counts that element's sites, in the structure's order.", "Our list of phases has no other structure of this formula, so none was compared.", "The gap in r²SCAN+rVV10 is typically 20 to 30% too narrow, by our tests."], "values": {"formation_energy_eV_per_atom": -1.12, "energy_above_hull_meV_per_atom": 0, "cohesive_energy_eV_per_atom": 3.56, "band_gap_eV": 2.37, "gap_is_direct": true, "least_direct_gap_eV": 2.37, "density_g_per_cm3": 4.61, "volume_Å3_per_atom": 32.77, "magnetic_order": "none", "dimensions_of_bonding": 3, "is_polar": true, "nearest_neighbours_Å": {"Ge–Se": 2.31, "Sr–Se": 3.1, "Cs–Se": 3.6}, "neighbours": {"Cs1": "9 Se (3 at 3.69, 3 at 3.80 and 3 at 4.10 Å)", "Cs2": "9 Se (8 at 3.60 to 3.89 and 1 at 4.54 Å), 3 Cs (2 at 4.12 and 1 at 4.25 Å) and 3 Ge (1 at 4.18, 1 at 4.24 and 1 at 4.39 Å) [1 more Se at 5.07 Å]", "Sr": "6 Se (3 at 3.10 and 3 at 3.11 Å) [SrSe₆ octahedron, angles 77 to 96°]", "Ge": "4 Se at 2.31 to 2.43 Å [GeSe₄ tetrahedron, angles 100 to 116°]", "Se1": "2 Ge at 2.41 and 2.43 Å (111° apart) and 4 Cs at 3.81 to 4.54 Å", "Se2 and Se3": "1 Ge at 2.31 to 2.32 Å, 1 Sr at 3.10 to 3.11 Å and 4 Cs at 3.60 to 3.82 Å"}, "shortest_distances_of_other_pairs_Å": {"Ge–Ge": 3.99}, "lowest_mixture_of_other_formulas": [{"formula": "Cs2Ge2Se5", "space_group": "C2/c", "share_of_atoms": 0.529, "formation_energy_eV_per_atom": -0.845, "structure_is_from": "OQMD"}, {"formula": "Cs2GeSe3", "space_group": "C2/m", "share_of_atoms": 0.353, "formation_energy_eV_per_atom": -1.071, "structure_is_from": "the Materials Project"}, {"formula": "SrSe", "space_group": "Fm-3m", "share_of_atoms": 0.118, "formation_energy_eV_per_atom": -2.388, "structure_is_from": "the Materials Project"}], "energy_above_that_mixture_meV_per_atom": -14}, "structure": {"cell": {"a": 14.29, "c": 9.449}, "sites": [["Cs", "3a", 0, 0, 0], ["Cs", "9b", 0.0031, 0.4424, 0.3245], ["Sr", "3a", 0, 0, 0.4611], ["Ge", "9b", 0.0103, 0.5732, 0.9266], ["Se", "9b", 0.0169, 0.5937, 0.673], ["Se", "9b", 0.0459, 0.2033, 0.2899], ["Se", "9b", 0.1763, 0.1217, 0.6896]], "relaxed_in": "r²SCAN+rVV10", "before_relaxation": {"source": "a guess, made by putting other elements into another crystal's structure, and relaxing or resizing it with learned potentials", "space_group": "R3", "cell": {"a": 14.474, "c": 9.525}, "sites": [["Cs", "3a", 0, 0, 0], ["Cs", "9b", 0.0056, 0.4435, 0.325], ["Sr", "3a", 0, 0, 0.4605], ["Ge", "9b", 0.0105, 0.5736, 0.9251], ["Se", "9b", 0.0169, 0.5954, 0.673], ["Se", "9b", 0.0487, 0.2029, 0.2877], ["Se", "9b", 0.1781, 0.1228, 0.6859]]}}, "notes_on_the_results": {"notes": ["Through its 6 Se, Sr shares corners with 6 Ge. Through its 4 Se, Ge shares corners with 2 Sr and 2 Ge (Ge–Se–Ge 111°). That count leaves out Cs.", "The formation energy is relative to bcc Cs, fcc Sr (ferromagnetic in r²SCAN+rVV10, unlike the real metal; the moments lower that metal by about 8 meV per Sr atom), diamond Ge and trigonal Se.", "The relaxed crystal is itself among the listed phases, one built by analogy with a form of Cs₄SrSn₃Se₉.", "No moments survive from a start with parallel spins.", "The band gap is direct, at Γ. The valence bands are as high at a point near k = (0.07, 0.27, 0), to within 0.01 eV. Here k is in the reciprocal axes of the conventional cell."], "on_the_method": {"known_error": "On compounds with a large volume per atom in our tests, it missed measured formation enthalpies by 0.06 eV per atom and volumes by 1.7% on average. Its competing phases and elements may have used any of our builds. Put on one zero, their energies agreed within 0.13 meV per atom in nine of ten, but about one magnetic run in fifty ended in another state."}}, "run_times": {"relaxation_and_ground_state": ["The learned potential PET-MAD, first guess at the structure, which DFT may not use (17 atoms): 13 s on 4 vCPUs (AMD EPYC).", "r²SCAN+rVV10 single point, 2 runs (17 atoms): 13 s (3×3×3 k-mesh, spin-polarised) and 14 s (80 k-points) on 16 vCPUs (Intel Xeon).", "r²SCAN+rVV10 relaxation (17 atoms, 3×3×3 k-mesh, 6 steps): 28 s on 16 vCPUs (Intel Xeon).", "r²SCAN+rVV10 single point with band energies, 3 runs (17 atoms, 3×3×3 k-mesh): from 20 s (bands at 47 k-points) to 44 s (bands at 72 k-points) on 16 vCPUs (Intel Xeon), summing to 85 s.", "Together these used 38 vCPU-minutes."]}}